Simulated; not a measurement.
{"formula": "Li2(SH)(SeH)", "space_group": "Pmc2_1", "property": "relaxed structure and formation energy", "method": {"name": "r²SCAN", "program": "dft", "known_error": "On compounds other than oxides and halides in our tests, it missed measured formation enthalpies by 0.06 eV per atom and volumes by 1.6% on average. Its competing phases and elements may have used any of our builds. Put on one zero, their energies agreed within 0.13 meV per atom in nine of ten, but about one magnetic run in fifty ended in another state."}, "notes": ["A learned potential took the relaxation's first steps, and DFT finished it. No distortion of lower symmetry was looked for, except any that an order of spins or orbitals brings, so the crystal may be unstable against one.", "The hull is built from a list of measured and predicted phases of these elements, in the same method. Most of those were relaxed by a learned potential and then loosely by DFT, which in a few left the potential's cell as it was.", "The formation energy leaves out zero-point energy, which matters with so much hydrogen.", "A label such as H1 counts that element's sites, in the structure's order.", "Our list of phases has no other structure of this formula, so none was compared.", "The gap in r²SCAN is typically 20 to 30% too narrow, by our tests."], "values": {"formation_energy_eV_per_atom": -0.802, "energy_above_hull_meV_per_atom": 2, "cohesive_energy_eV_per_atom": 3.02, "band_gap_eV": 3.49, "gap_is_direct": true, "least_direct_gap_eV": 3.49, "density_g_per_cm3": 2.06, "volume_Å3_per_atom": 17.04, "magnetic_order": "none", "dimensions_of_bonding": 3, "is_polar": true, "nearest_neighbours_Å": {"H–S": 1.34, "H–Se": 1.46, "Li–S": 2.5}, "neighbours": {"Li": "2 S at 2.50 and 2.51 Å and 2 Se at 2.61 and 2.62 Å [LiS₂Se₂ tetrahedron, angles 104 to 116°]", "H1": "1 Se at 1.46 Å, facing 1 Se at 2.51 Å (Se–H···Se 180°)", "H2": "1 S at 1.34 Å, facing 1 S at 2.78 Å (S–H···S 179°)", "Se": "1 H at 1.46 Å and 4 Li (2 at 2.61 and 2 at 2.62 Å)", "S": "1 H at 1.34 Å and 4 Li (2 at 2.50 and 2 at 2.51 Å)"}, "shortest_distances_of_other_pairs_Å": {"Li–Li": 3.02}, "lowest_mixture_of_other_formulas": [{"formula": "LiSH", "space_group": "P4_2/mbc", "share_of_atoms": 0.5, "formation_energy_eV_per_atom": -0.87, "structure_is_from": "the Materials Project"}, {"formula": "LiSeH", "space_group": "Pmc2_1", "share_of_atoms": 0.5, "formation_energy_eV_per_atom": -0.739, "structure_is_by_analogy": true}], "energy_above_that_mixture_meV_per_atom": 2}, "structure": {"cell": {"a": 6.23, "b": 4.125, "c": 7.956}, "sites": [["Li", "4c", 0.2576, 0.0028, 0], ["H", "2a", 0, 0.5002, 0.3041], ["H", "2b", 0.5, 0.3564, 0.7472], ["Se", "2a", 0, 0.4967, 0.4882], ["S", "2b", 0.5, 0.0304, 0.749]], "relaxed_in": "r²SCAN", "before_relaxation": {"source": "a calculated one, made by putting other elements into a structure from the Materials Project or the Crystallography Open Database and relaxing it with the learned potential PET-OMat", "space_group": "Pmc2_1", "cell": {"a": 6.323, "b": 4.124, "c": 8.007}, "sites": [["Li", "4c", 0.2585, 0.0045, 0], ["H", "2a", 0, 0.4937, 0.3056], ["H", "2b", 0.5, 0.356, 0.7485], ["Se", "2a", 0, 0.4926, 0.4906], ["S", "2b", 0.5, 0.0282, 0.7494]]}}, "notes_on_the_results": {"notes": ["Through its 2 Se and 2 S, Li shares edges with 2 Li, and corners with 8 Li (Li–S/Se–Li 104 to 176°).", "The formation energy is relative to bcc Li, H₂ molecules, trigonal Se and orthorhombic S₈.", "No moments survive from a start with parallel spins.", "The band gap is direct, at Γ."]}, "run_times": {"relaxation_and_ground_state": ["r²SCAN single point, 2 runs (12 atoms): 15 s (54 k-points, spin-polarised) and 20 s (200 k-points) on 4 vCPUs (Intel Xeon).", "r²SCAN relaxation (12 atoms, 54 k-points, 5 steps): 15 s on 4 vCPUs (Intel Xeon).", "r²SCAN single point with band energies, 2 runs (12 atoms, 54 k-points): 5 s (bands at 4 k-points) and 10 s (bands at 78 k-points) on 4 vCPUs (Intel Xeon).", "Together these used 4.3 vCPU-minutes."]}}